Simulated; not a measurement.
{"formula": "FeTiTaO6", "space_group": "P4_2nm", "property": "electric field gradients and quadrupole couplings", "method": {"name": "r²SCAN+U (U = 2.5 eV on Fe and 1.4 eV on Ti)", "program": "dft", "known_error": "In our tests on 74 crystals, none a known magnet or with a U, 83 quadrupole couplings lay typically 10% from the measured ones, but small ones can be far off, and in four salts with nearly degenerate d orbitals Fe's Mössbauer splittings were mostly 1.6 to 3 times too large."}, "notes": ["The gradients are for atoms at rest. Vzz is the tensor's principal value of largest size. A coupling is the size of eQVzz/h, for the isotope's tabulated quadrupole moment Q (Stone, IAEA, INDC(NDS)-0833, 2021). A site's number counts its element's sites in the structure's order.", "Spin–orbit coupling is left out, which can move the gradients at and beside Ta. In our tests it moved some heavy elements' by next to nothing, and Bi's in Bi₂Se₃ by over half.", "The gradients are those of the magnetic state, whose order, uneven filling of the orbitals or slight distortion can give a site a gradient or an asymmetry that the structure's symmetry forbids. Where it makes a site's atoms differ, the largest is given. An NQR line leaves out the hyperfine field of that order, which would split it.", "The remaining notes are on the crystal's structure and ground state.", "In our tests on oxides, the gap in r²SCAN with a U missed measured ones by 0.5 eV on average, and was about as often too wide as too narrow.", "r²SCAN+U can choose the wrong magnetic order, or give one to a crystal that really has none."], "caution": "Some of these results are doubtful; see the notes after them.", "values": {"sites": {"Fe": {"Vzz_1e21_V_per_m2": -1.5, "asymmetry": 0.74}, "Ti": {"Vzz_1e21_V_per_m2": -1.54, "asymmetry": 0.92, "Vzz_axis": "along c", "isotope": "49Ti", "quadrupole_coupling_size_MHz": 9.21, "highest_NQR_line_MHz": 1.79}, "Ta": {"Vzz_1e21_V_per_m2": -13.6, "asymmetry": 0.71, "isotope": "181Ta", "quadrupole_coupling_size_MHz": 1044, "highest_NQR_line_MHz": 212}, "O1": {"Vzz_1e21_V_per_m2": 3.73, "asymmetry": 0.75, "isotope": "17O", "quadrupole_coupling_size_MHz": 2.31, "highest_NQR_line_MHz": 0.638}, "O2": {"Vzz_1e21_V_per_m2": -3.59, "asymmetry": 0.45, "isotope": "17O", "quadrupole_coupling_size_MHz": 2.22, "highest_NQR_line_MHz": 0.643}, "O3": {"Vzz_1e21_V_per_m2": -3.64, "asymmetry": 0.96, "isotope": "17O", "quadrupole_coupling_size_MHz": 2.26, "highest_NQR_line_MHz": 0.6}}}, "structure": {"cell": {"a": 4.654, "c": 9.057}, "sites": [["Fe", "2a", 0, 0, 0], ["Ti", "2a", 0, 0, 0.3319], ["Ta", "2a", 0, 0, 0.6661], ["O", "4c", 0.1928, 0.1928, 0.4977], ["O", "4c", 0.1971, 0.1971, 0.1698], ["O", "4c", 0.2004, 0.2004, 0.8282]], "relaxed_in": "r²SCAN+U (U = 2.5 eV on Fe and 1.4 eV on Ti)", "starting_structure": "a calculated one from the Materials Project"}, "ground_state": {"method": "r²SCAN+U", "program": "dft", "energy_above_hull_meV_per_atom": 14, "magnetic_order": "antiferromagnetic"}, "notes_on_the_results": {"notes": ["Where the asymmetry is near 1, Vzz's sign and axis say little."]}, "run_times": {"this_property": ["r²SCAN+U single point with electric field gradients (36 atoms, 96 k-points, spin-polarised): 55 s on 16 vCPUs (AMD EPYC)."]}}